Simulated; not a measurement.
{"material": "amorphous Ta₀.₉Si₀.₁O₂.₄₅ on InGaAs₂", "family": "amorphous insulators on silicon, germanium and other cubic channels", "design": {"channel": "InGaAs2", "host": "Ta", "guest": "Si", "share": 0.1, "nitrogen": 0}, "what": "one cell of amorphous Ta₀.₉Si₀.₁O₂.₄₅", "formula": "Ta26O71Si3", "method": "Quenched from the melt with the learned potential PET-MAD, which also gave the vibrations, and relaxed with its cell in r²SCAN (our DFT code). The gap with vibrations is from one snapshot, so its difference from the gap at rest is noisy. A gap is at Γ. It passes over one filled level for every 20 anions, and up to as many empty ones that are spread over fewer than ten atoms. The optical permittivity is from r²SCAN in VASP.", "check_against_measurements": {"summary": "This method failed its check, against internal photoemission from one group on 12 channels and photoemission from seven groups on silicon. Between channels, a change in the insulator's conduction edge over the channel's valence edge was 0.68 eV off (root mean square), where 0.5 was allowed and predicting no change gives 0.70. A change of insulator was 0.69 eV off for electrons, against 0.64, and 0.87 for holes, against 0.92. Without silica, both were about twice as far off as predicting no change. Against internal photoemission, the conduction edges of insulators other than silica lay 0.5 eV too low on silicon, on average, and 0.5 eV too high on germanium. Barriers for holes were 0.7 eV too high on average, and Al₂O₃'s and HfO₂'s on silicon 0.9 to 2.3 eV too high. Nine of the alloy channels weren't compared, SiGe among them. The channel's gap, which the barrier for electrons subtracts, is unchecked, as are the density, the permittivity and the bonds.", "properties": {}}, "caveats": ["By our own rule, a cell is partly crystallised if its cations' strongest Bragg peak is over half a perfect crystal's. Glassy ones have 0.15 to 0.4 of it, and some lie between.", "The hybrid's gaps of these glasses can miss those of real films by about 2 eV either way. Silica's is 9.9 eV against a measured 8.9 (Afanas'ev and Stesmans, 2000)."], "quench_ps": 13.8, "partly_crystallised": false, "density_g_cm3": 6.653, "optical_permittivity_zz": 3.917, "gap_ev": {"r2scan": 4.014, "hse06": 5.07, "dielectric_dependent_pbe0": 5.885, "dielectric_dependent_pbe0_with_vibrations": 5.632}, "cations": {"Si": {"anions_around": 4.0, "median_bond_angstrom": 1.628}, "Ta": {"anions_around": 5.577, "median_bond_angstrom": 1.944}}, "largest_force_left_ev_angstrom": 0.041, "structure_from_learned_potential": {"lattice_angstrom": [[11.387, 0.0, 0.0], [0.0, 11.387, 0.0], [0.0, 0.0, 11.387]], "sites_fractional": [["Si", 0.1976, 0.2979, 0.985], ["O", 0.104, 0.4101, 0.7018], ["O", 0.7076, 0.4998, 0.923], ["O", 0.4182, 0.1529, 0.8662], ["Ta", 0.5815, 0.5889, 0.0207], ["Ta", 0.6477, 0.384, 0.2121], ["Ta", 0.9582, 0.0044, 0.6426], ["Ta", 0.3223, 0.6936, 0.8679], ["O", 0.9431, 0.9269, 0.2714], ["O", 0.7206, 0.5699, 0.7127], ["O", 0.2149, 0.2368, 0.549], ["Ta", 0.3448, 0.9855, 0.2145], ["O", 0.3894, 0.0899, 0.3312], ["O", 0.1447, 0.3891, 0.3572], ["O", 0.9692, 0.6344, 0.7348], ["Ta", 0.13, 0.4152, 0.2008], ["Ta", 0.0475, 0.5015, 0.8234], ["O", 0.3984, 0.9295, 0.5771], ["Ta", 0.3031, 0.0935, 0.5675], ["O", 0.1772, 0.9846, 0.2552], ["O", 0.7914, 0.0109, 0.6599], ["O", 0.5498, 0.369, 0.81], ["O", 0.463, 0.1421, 0.5527], ["O", 0.5769, 0.2456, 0.2502], ["O", 0.3242, 0.0371, 0.057], ["Ta", 0.9974, 0.6999, 0.5727], ["O", 0.7822, 0.5053, 0.4953], ["O", 0.7565, 0.9957, 0.9624], ["Ta", 0.0786, 0.9373, 0.3813], ["Ta", 0.8051, 0.628, 0.8509], ["Si", 0.6365, 0.9701, 0.2321], ["O", 0.711, 0.8416, 0.2154], ["O", 0.0352, 0.1249, 0.7226], ["O", 0.6678, 0.6874, 0.3816], ["Ta", 0.8102, 0.3464, 0.4738], ["Ta", 0.4842, 0.2851, 0.9347], ["O", 0.5859, 0.9368, 0.7773], ["Ta", 0.3043, 0.0222, 0.8889], ["O", 0.8961, 0.7911, 0.058], ["O", 0.5534, 0.4204, 0.0602], ["Ta", 0.9732, 0.654, 0.1286], ["O", 0.5399, 0.5424, 0.5362], ["O", 0.4678, 0.6507, 0.1314], ["O", 0.1183, 0.6978, 0.1763], ["O", 0.8726, 0.6807, 0.2605], ["O", 0.1869, 0.6066, 0.8356], ["Ta", 0.8732, 0.9373, 0.1271], ["O", 0.9465, 0.6017, 0.9597], ["O", 0.1782, 0.1779, 0.913], ["O", 0.4523, 0.6014, 0.9078], ["O", 0.3731, 0.8724, 0.8469], ["O", 0.7315, 0.2327, 0.8533], ["Ta", 0.3132, 0.6729, 0.1872], ["O", 0.9714, 0.029, 0.4786], ["O", 0.8425, 0.7174, 0.5399], ["Ta", 0.7549, 0.1764, 0.0122], ["Ta", 0.1379, 0.3907, 0.5339], ["O", 0.2464, 0.5098, 0.1464], ["O", 0.9189, 0.1905, 0.9534], ["O", 0.161, 0.2728, 0.1227], ["O", 0.3322, 0.3407, 0.9784], ["O", 0.7956, 0.7836, 0.7833], ["O", 0.6003, 0.7686, 0.6059], ["O", 0.5123, 0.957, 0.1693], ["O", 0.1092, 0.4025, 0.9467], ["O", 0.6821, 0.7044, 0.9488], ["Ta", 0.7227, 0.3821, 0.785], ["O", 0.7836, 0.3755, 0.3105], ["Ta", 0.6832, 0.6341, 0.5422], ["Si", 0.7304, 0.6996, 0.2565], ["O", 0.885, 0.4416, 0.8142], ["Ta", 0.5407, 0.1718, 0.4071], ["O", 0.0291, 0.8565, 0.646], ["Ta", 0.7488, 0.9358, 0.806], ["O", 0.2744, 0.0636, 0.722], ["O", 0.5519, 0.4763, 0.307], ["O", 0.1969, 0.9969, 0.4851], ["Ta", 0.4279, 0.48, 0.431], ["O", 0.9914, 0.017, 0.0571], ["O", 0.7477, 0.3347, 0.6352], ["O", 0.2873, 0.464, 0.5295], ["O", 0.6161, 0.0214, 0.3613], ["O", 0.335, 0.822, 0.2548], ["O", 0.4406, 0.3182, 0.417], ["O", 0.9699, 0.3238, 0.4999], ["O", 0.7421, 0.0539, 0.1672], ["O", 0.6911, 0.5986, 0.1606], ["O", 0.3464, 0.5921, 0.3334], ["Ta", 0.0279, 0.081, 0.8942], ["O", 0.9871, 0.4869, 0.1664], ["O", 0.0713, 0.7833, 0.4342], ["Ta", 0.4753, 0.8434, 0.6832], ["O", 0.0612, 0.5559, 0.526], ["O", 0.7678, 0.3109, 0.0971], ["O", 0.5849, 0.1856, 0.0195], ["O", 0.1526, 0.9606, 0.8991], ["O", 0.2878, 0.7342, 0.0232], ["O", 0.6879, 0.2247, 0.4586], ["O", 0.9272, 0.9668, 0.8245], ["O", 0.3802, 0.7088, 0.7059]]}, "structure_after_r2scan": {"lattice_angstrom": [[11.095, 0.032, 0.036], [0.032, 11.365, 0.122], [0.036, 0.122, 11.73]], "sites_fractional": [["Si", 0.205, 0.2962, 0.9842], ["O", 0.1065, 0.4128, 0.6972], ["O", 0.6994, 0.5037, 0.9142], ["O", 0.4296, 0.1445, 0.8608], ["Ta", 0.588, 0.5894, 0.0276], ["Ta", 0.6616, 0.3824, 0.2143], ["Ta", 0.9524, 0.0028, 0.6429], ["Ta", 0.323, 0.6907, 0.875], ["O", 0.9457, 0.9382, 0.2704], ["O", 0.7146, 0.5692, 0.7076], ["O", 0.217, 0.2411, 0.5577], ["Ta", 0.343, 0.9887, 0.2085], ["O", 0.3949, 0.0958, 0.3141], ["O", 0.1448, 0.3865, 0.3582], ["O", 0.9727, 0.6329, 0.7303], ["Ta", 0.1354, 0.4079, 0.2031], ["Ta", 0.0496, 0.4958, 0.8184], ["O", 0.3825, 0.9241, 0.5882], ["Ta", 0.2982, 0.0939, 0.5785], ["O", 0.1762, 0.9942, 0.2636], ["O", 0.7826, 0.0097, 0.6679], ["O", 0.5317, 0.3815, 0.7903], ["O", 0.4602, 0.1319, 0.5456], ["O", 0.588, 0.2457, 0.2547], ["O", 0.3228, 0.0353, 0.0536], ["Ta", 0.0003, 0.7017, 0.5742], ["O", 0.7811, 0.5011, 0.4998], ["O", 0.748, 0.997, 0.9597], ["Ta", 0.0746, 0.9452, 0.3866], ["Ta", 0.8088, 0.6258, 0.8522], ["Si", 0.6364, 0.9646, 0.2337], ["O", 0.7166, 0.8388, 0.2172], ["O", 0.0331, 0.1247, 0.7157], ["O", 0.6732, 0.6842, 0.3804], ["Ta", 0.8096, 0.3422, 0.4785], ["Ta", 0.4977, 0.2745, 0.9204], ["O", 0.5796, 0.926, 0.7807], ["Ta", 0.299, 0.0184, 0.891], ["O", 0.9128, 0.8019, 0.0617], ["O", 0.5699, 0.4243, 0.069], ["Ta", 0.9762, 0.6532, 0.1246], ["O", 0.5381, 0.5418, 0.5314], ["O", 0.4738, 0.6563, 0.1332], ["O", 0.1226, 0.6948, 0.175], ["O", 0.8834, 0.6808, 0.259], ["O", 0.186, 0.6052, 0.8401], ["Ta", 0.8777, 0.9444, 0.1291], ["O", 0.9459, 0.6077, 0.9576], ["O", 0.1774, 0.1792, 0.9121], ["O", 0.4577, 0.6012, 0.9181], ["O", 0.3636, 0.8677, 0.8482], ["O", 0.687, 0.2591, 0.8771], ["Ta", 0.3141, 0.6737, 0.1871], ["O", 0.9576, 0.0272, 0.4825], ["O", 0.8424, 0.7201, 0.5407], ["Ta", 0.7472, 0.1733, 0.0139], ["Ta", 0.1385, 0.3936, 0.5306], ["O", 0.2539, 0.5044, 0.152], ["O", 0.8955, 0.1959, 0.9141], ["O", 0.1687, 0.2712, 0.1187], ["O", 0.3453, 0.3322, 0.9743], ["O", 0.7937, 0.7799, 0.7801], ["O", 0.5972, 0.7704, 0.5972], ["O", 0.5117, 0.9478, 0.171], ["O", 0.1142, 0.3987, 0.9403], ["O", 0.6969, 0.7052, 0.9581], ["Ta", 0.703, 0.3989, 0.7724], ["O", 0.796, 0.3739, 0.3172], ["Ta", 0.6826, 0.6349, 0.5392], ["Si", 0.7372, 0.6972, 0.2582], ["O", 0.8814, 0.4473, 0.816], ["Ta", 0.538, 0.168, 0.4017], ["O", 0.0302, 0.8568, 0.6472], ["Ta", 0.746, 0.9312, 0.8115], ["O", 0.2703, 0.0645, 0.7308], ["O", 0.5611, 0.4726, 0.3079], ["O", 0.191, 0.01, 0.488], ["Ta", 0.432, 0.4789, 0.424], ["O", 0.9737, 0.0481, 0.0519], ["O", 0.7522, 0.3268, 0.6425], ["O", 0.2899, 0.466, 0.5237], ["O", 0.6184, 0.0172, 0.3582], ["O", 0.3285, 0.8234, 0.2491], ["O", 0.4392, 0.315, 0.4129], ["O", 0.9725, 0.3178, 0.5043], ["O", 0.7369, 0.05, 0.1637], ["O", 0.7024, 0.5977, 0.1644], ["O", 0.3493, 0.5933, 0.3309], ["Ta", 0.02, 0.0916, 0.8824], ["O", 0.9937, 0.4848, 0.1596], ["O", 0.0746, 0.7901, 0.4377], ["Ta", 0.4728, 0.8375, 0.6841], ["O", 0.0608, 0.5577, 0.5249], ["O", 0.7817, 0.2943, 0.1067], ["O", 0.5755, 0.181, 0.0362], ["O", 0.1434, 0.9636, 0.9077], ["O", 0.288, 0.7304, 0.0249], ["O", 0.686, 0.2223, 0.4612], ["O", 0.927, 0.9651, 0.8237], ["O", 0.3866, 0.7002, 0.7166]]}, "run_times": ["r²SCAN and HSE06 on the channel's crystal in our DFT code (8 atoms): 279 s on 16 vCPUs (AMD EPYC).", "melt, quench and vibrations of the glass with PET-MAD, 6 runs (100 atoms): 1,555 to 1,980 s each on 4 vCPUs (AMD EPYC).", "r²SCAN relaxation of the glass in our DFT code, 6 runs (100 atoms): 198 to 371 s each on 16 vCPUs (AMD EPYC, Intel Xeon).", "levels of the glass in our DFT code, once with HSE06 and twice with dielectric-dependent PBE0, 6 runs (100 atoms): 230 to 503 s each on 16 vCPUs (AMD EPYC, Intel Xeon).", "melt and quench of the insulator on the channel with PET-MAD, 10 runs (238 atoms): 548 to 1,627 s each on 16 vCPUs (AMD EPYC, Intel Xeon).", "r²SCAN relaxation of the stack in our DFT code, 10 runs (238 atoms): 249 to 848 s each on 16 vCPUs (AMD EPYC, Intel Xeon)."]}